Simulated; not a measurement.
{"formula": "FePS3", "space_group": "C2/m", "property": "relaxed structure and ground state", "method": {"name": "r²SCAN0", "program": "dft", "in_general": "The crystal is relaxed with density functional theory in a plane-wave PAW code, using r²SCAN0, a hybrid of r²SCAN with a quarter of exact exchange, with spin. DFT starts from a learned potential's guess (PET-MAD or PET-OMat) where that lies near the starting structure, and from the starting structure too where the guess goes far. A few collinear magnetic orders are tried wherever a moment survives, and the relaxation keeps the starting symmetry unless such an order lowers it. All this is at 0 K, for perfectly ordered crystals, without zero-point energy, spin–orbit coupling, a Hubbard U or long-range dispersion forces. Here r²SCAN relaxes each crystal first and searches its magnetic orders. r²SCAN0 then relaxes it again on a coarser k-mesh, and its energy is corrected to the usual mesh by the change that r²SCAN shows between the two. In HSE06, where we tested it, that leaves an error of about 2 meV per atom in an insulator, and up to 20 in a metal. Where both functionals give a crystal no moments and a gap of over 0.15 eV, and r²SCAN shows that the coarser mesh displaces its structure, that is corrected in the same way."}, "values": {"volume_Å3_per_atom": 20.79, "density_g_per_cm3": 2.92, "formation_energy_eV_per_atom": -0.654, "band_gap_eV": 3.37, "least_direct_gap_eV": 3.91, "magnetic_order": "ferromagnetic", "net_spin_moment_μB_per_formula_unit": 4.0, "largest_atomic_spin_moment_μB": 3.63}, "structure": {"cell": {"a": 5.968, "b": 10.356, "c": 7.021, "beta": 106.6}, "sites": [["Fe", "4g", 0, 0.1692, 0], ["P", "4i", 0.4474, 0, 0.8386], ["S", "4i", 0.2485, 0, 0.2345], ["S", "8j", 0.2418, 0.3364, 0.2379]], "relaxed_in": "r²SCAN0", "starting_structure": "a measured one from the Crystallography Open Database", "before_relaxation": {"space_group": "C2/m", "cell": {"a": 5.934, "b": 10.28, "c": 6.772, "beta": 107.2}, "sites": [["Fe", "4g", 0, 0.1672, 0], ["P", "4i", 0.4429, 0, 0.8292], ["S", "4i", 0.2508, 0, 0.2474], ["S", "8j", 0.2481, 0.3341, 0.2479]]}}, "measured": ["Measured at an unlisted temperature: a = 5.934 Å, b = 10.280 Å, c = 6.772 Å and β = 107.20° (Klingen et al., Zeitschrift für anorganische und allgemeine Chemie 401, 97, 1973; COD 1527654). The relaxed volume is 5.4% larger. In the measured cell, the relaxed fractional coordinates put every atom within 0.09 Å of its measured place."], "notes_on_the_results": {"notes": ["Relaxed FePS₃: space group C2/m, 10 atoms in the primitive cell, 20.79 Å³ per atom, 2.92 g/cm³", "Neighbours: Fe has 6 S (2 at 2.55, 2 at 2.57 and 2 at 2.58 Å) [FeS₆ octahedron, angles 85 to 96°]. P has 3 S at 2.02 Å and 1 P at 2.17 Å. S1 has 1 P at 2.02 Å and 2 Fe at 2.57 Å. S2 has 1 P at 2.02 Å and 2 Fe at 2.55 and 2.58 Å. The shortest Fe–Fe distance is 3.42 Å.", "The strongest bonds, judged by their lengths, form layers, and the shortest contact between those is S–S at 4.06 Å.", "DFT ends in this structure both from the starting structure and from a learned potential's guess. Those two relaxations were in r²SCAN, from whose result r²SCAN0 went on.", "Formation energy: −0.654 eV per atom, from ferromagnetic bcc Fe (space group Im-3m), black P (space group Cmce; measured enthalpies usually start from red P or else from white P, which lies higher) and orthorhombic S₈ (space group Fddd).", "Magnetism: undecided, since r²SCAN0 can't rank its best parallel and opposed orders. The results here are for the one that is ferromagnetic, with a net moment of 4.00 μB per formula unit (μ₀M = 0.448 T). The moments within atomic spheres, whose radii are about 0.4 of each atom's shortest bond and so grow with it, are Fe 3.63, S1 0.05, S2 0.05 μB. r²SCAN searched the magnetic orders from 13 collinear starts, and its best with opposed spins was then relaxed in r²SCAN0 too. In r²SCAN0 that lies 2.5 meV per Fe above parallel spins, which is too little to rank them. The hybrid's coarser k-mesh shifts r²SCAN's own difference between the two by 29 meV per Fe, and may shift the hybrid's by much of that. r²SCAN favours opposed spins, so an order that wasn't run in r²SCAN0 may lie lower than either. So that difference isn't given as the energy between orders. In r²SCAN itself, the best order with opposed spins lies 33 meV per Fe below parallel spins. The parallel state has little or no gap there.", "This state shifts atoms by up to 0.04 Å, which is averaged out in the structure above. Before that averaging, Fe has 6 S at 2.53 to 2.62 Å.", "r²SCAN had relaxed the crystal to 20.39 Å³ per atom.", "Band gap (r²SCAN0): 3.37 eV, from the top of the valence bands at a point near k = (0.33, 1, −0.33) in the majority spin to the bottom of the conduction bands at a point near k = (0.26, 1, −0.32) in the other. At their nearest, the two edges' k-points lie 0.08 Å⁻¹ apart. The least direct gap within one spin is 3.91 eV, at a point near k = (0.26, 1, −0.32). On this structure r²SCAN's gap is 0.39 eV, from a point near k = (0, 0.3, 0.48) to a point near k = (0.26, 1, −0.32), and its least direct gap within one spin is 0.51 eV. Here k is in the reciprocal axes of the conventional cell."]}, "run_times": {"this_calculation": ["r²SCAN single point, 5 runs (10 atoms): from 6 s (180 k-points, light settings) to 1.9 min (45 k-points, spin-polarised) on 4 vCPUs (AMD EPYC), summing to 3.7 min.", "r²SCAN single point, 18 runs (spin-polarised): from 9 s (10 atoms, 180 k-points, light settings) to 6.3 min (10 atoms, 450 k-points) on 16 vCPUs, summing to 13 min.", "r²SCAN relaxation, 7 runs (spin-polarised): from 54 s (10 atoms, 48 k-points, 6 steps) to 9.3 min (20 atoms, 60 k-points, 14 steps) on 16 vCPUs, summing to 21 min.", "r²SCAN0 single point, 5 runs (10 atoms, spin-polarised): from 1.7 min (36 k-points) to 9.8 min (45 k-points) on 16 vCPUs (AMD EPYC), summing to 23 min.", "PBEsol+U single point, 5 runs (10 atoms, 18 k-points, spin-polarised): 5 to 18 s each on 4 vCPUs (AMD EPYC), summing to 48 s.", "PBEsol+U search for the lowest filling of the orbitals, 2 runs (10 atoms, 18 k-points, spin-polarised, light settings): 11 to 34 s each on 4 vCPUs (AMD EPYC).", "r²SCAN0 relaxation, 2 runs (10 atoms, 45 k-points, spin-polarised): 21 min (9 steps) and 32 min (7 steps) on 16 vCPUs (AMD EPYC).", "r²SCAN single point with band energies, 4 runs (10 atoms, 450 k-points, spin-polarised): from 2.3 min to 3.5 min (both of those: bands at 200 k-points) on 16 vCPUs, summing to 12 min.", "r²SCAN0 single point with band energies (10 atoms, 36 k-points, bands at 3 k-points, spin-polarised): 2.0 min on 16 vCPUs (AMD EPYC).", "Together these used 34 vCPU-hours."]}}